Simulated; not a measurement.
{"formula": "Sr2Pd4AgGa3", "space_group": "P-4m2", "property": "Bader charges", "method": {"name": "r²SCAN, with Bader's analysis of the density", "program": "our DFT code", "known_error": "In our tests on over 100 crystals, our DFT code's and VASP's mean charges of an element differed by 0.01 e in the median, and by about 0.3 e at most, in perchlorates, where our DFT code's match a calculation with all the electrons."}, "notes": ["Sites are numbered by element in the order of the structure's list, and are given only where an element's atoms differ by 0.05 e or more.", "A Bader charge is not an oxidation state: in a salt it's usually smaller, and in an alloy it also counts how the atoms share the space.", "Our own script averages the atoms' charges, and gives any maximum of the density on a bond between two like atoms of a non-metal or metalloid to those atoms.", "Electrons between the atoms, as in an electride, count as an atom's unless the density has a maximum there."], "values": {"mean_charges_e": {"Sr": 1.43, "Pd": -0.81, "Ag": -0.23, "Ga": 0.2}, "charges_of_unlike_sites_e": {"Pd1": -0.74, "Pd2": -0.74, "Pd3": -0.87, "Ga1": 0.14, "Ga2": 0.23}, "mean_basin_volumes_Å3": {"Sr": 18.6, "Pd": 23.2, "Ag": 20.7, "Ga": 17.4}}, "structure": {"cell": {"a": 4.415, "c": 10.394}, "sites": [["Sr", "2g", 0, 0.5, 0.2489], ["Pd", "1a", 0, 0, 0], ["Pd", "1b", 0.5, 0.5, 0], ["Pd", "2g", 0, 0.5, 0.6437], ["Ag", "1c", 0.5, 0.5, 0.5], ["Ga", "1d", 0, 0, 0.5], ["Ga", "2g", 0, 0.5, 0.8823]], "relaxed_in": "r²SCAN", "starting_structure": "a calculated one from the Alexandria database"}, "ground_state": {"method": "r²SCAN", "program": "our DFT code", "energy_above_hull_meV_per_atom": 63, "magnetic_order": "none"}, "run_times": {"this_property": ["Our DFT code, r²SCAN single point with Bader charges (10 atoms, 432 k-points): 43 s on 4 vCPUs (AMD EPYC)."]}}